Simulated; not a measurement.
{"series": "Exchange of X in Mo(O)X3 with H2, in the gas", "what_changes": "the ligand X", "about": "These values are gathered from the members' own records, and the series may have further members that aren't given here. A pair of members is compared in the methods that have both. The methods disagree on it if two put it in opposite orders, each by more than any stated margin, and it's otherwise too close to tell if one is within that margin. Signs are counted likewise. A percentage is null where the mean size is within the margin. Agreement between methods doesn't show that they're right.", "quantities": [{"quantity": "the reaction's enthalpy at 298 K, in kJ/mol", "methods_and_checks": ["Single points, in Gaussian bases, on PBE0-D3(BJ) structures, with shared vibrational and spin–orbit terms. CCSD(T) is in a triple-zeta basis, with MP2's correction to quadruple zeta. A member may never have been made. The check that follows covers only the members that are marked as within it. On 30 measured exchange enthalpies (nearly all the mean, per ligand, of replacing all of a centre's halides, methyls or hydrides with HF or water), ωB97M-V is off by a mean of 5 kJ/mol (11%), and passes the marks that were set beforehand."], "members": [{"member": "MoOF3 (X = F)", "ωB97M-V": 65.4, "PBE0-D3(BJ)": 61.9, "r²SCAN-D4": 82.5, "ωB97M(2)": 68.5, "CCSD(T)": 53.8}, {"member": "MoOCl3 (X = Cl)", "ωB97M-V": 72.6, "PBE0-D3(BJ)": 79.7, "r²SCAN-D4": 93.6, "ωB97M(2)": 81.0, "CCSD(T)": 71.7}, {"member": "MoOBr3 (X = Br)", "ωB97M-V": 81.1, "PBE0-D3(BJ)": 91.3, "r²SCAN-D4": 103.2, "ωB97M(2)": 96.2, "CCSD(T)": 85.6}], "agreement": {"margin": 4.0, "all methods": {"on_each_member's_sign": {"agree": 3, "disagree": 0}, "on_each_pair's_order": {"agree": 3, "disagree": 0}}, "PBE0-D3(BJ) against ωB97M-V": {"on_each_member's_sign": {"agree": 3, "disagree": 0}, "on_each_pair's_order": {"agree": 3, "disagree": 0}, "mean_difference": 4.6, "mean_absolute_difference_as_percent_of_the_mean_size": 9.5, "mean_absolute_difference_in_changes_between_members_as_percent_of_their_mean_size": 87.3}, "r²SCAN-D4 against ωB97M-V": {"on_each_member's_sign": {"agree": 3, "disagree": 0}, "on_each_pair's_order": {"agree": 3, "disagree": 0}, "mean_difference": 20.1, "mean_absolute_difference_as_percent_of_the_mean_size": 27.5, "mean_absolute_difference_in_changes_between_members_as_percent_of_their_mean_size": 31.8}, "ωB97M(2) against ωB97M-V": {"on_each_member's_sign": {"agree": 3, "disagree": 0}, "on_each_pair's_order": {"agree": 3, "disagree": 0}, "mean_difference": 8.87, "mean_absolute_difference_as_percent_of_the_mean_size": 12.1, "mean_absolute_difference_in_changes_between_members_as_percent_of_their_mean_size": 76.4}, "CCSD(T) against ωB97M-V": {"on_each_member's_sign": {"agree": 3, "disagree": 0}, "on_each_pair's_order": {"agree": 3, "disagree": 0}, "mean_difference": -2.67, "mean_absolute_difference_as_percent_of_the_mean_size": 7.8, "mean_absolute_difference_in_changes_between_members_as_percent_of_their_mean_size": 102.5}}}, {"quantity": "the saddle point's enthalpy over the separate reactants at 298 K, in kJ/mol", "methods_and_checks": ["Single points, in Gaussian bases, on PBE0-D3(BJ) structures, with shared vibrational and spin–orbit terms. CCSD(T) is in a triple-zeta basis, with MP2's correction to quadruple zeta. A member may never have been made. The check that follows covers only the members that are marked as within it. A check on 9 measured activation energies (of β-hydride elimination from alkyls of B, Al and Ga, and of the decay of SiH4, Si2H6 and GeH4) missed its marks, as only 5 gave a saddle in PBE0. With ωB97M-V added for such saddles, 9 of the same cases give one, and ωB97M-V is off by a mean of 10 kJ/mol (6.3%), and most on Si2H6, whose saddle lies under its products. Its changes between like molecules are 83% off, and too few are clear for a verdict. Any complex of the two reactants isn't calculated here. Where a Lewis acid meets a base such as NH3 or H2O, the barrier from their complex can be higher by 100 kJ/mol or more."], "members": [{"member": "MoOF3 (X = F)", "ωB97M-V": 92.6, "PBE0-D3(BJ)": 82.2, "r²SCAN-D4": 84.2, "ωB97M(2)": 93.1, "CCSD(T)": 91.3}, {"member": "MoOCl3 (X = Cl)", "ωB97M-V": 95.9, "PBE0-D3(BJ)": 91.9, "r²SCAN-D4": 101.5, "ωB97M(2)": 100.6, "CCSD(T)": 97.5}, {"member": "MoOBr3 (X = Br)", "ωB97M-V": 99.3, "PBE0-D3(BJ)": 99.9, "r²SCAN-D4": 111.9, "ωB97M(2)": 110.1, "CCSD(T)": 104.0}], "agreement": {"margin": 4.0, "all methods": {"on_each_member's_sign": {"agree": 3, "disagree": 0}, "on_each_pair's_order": {"agree": 1, "disagree": 0, "too_close_to_tell": 2}}, "PBE0-D3(BJ) against ωB97M-V": {"on_each_member's_sign": {"agree": 3, "disagree": 0}, "on_each_pair's_order": {"agree": 1, "disagree": 0, "too_close_to_tell": 2}, "mean_difference": -4.6, "mean_absolute_difference_as_percent_of_the_mean_size": 5.2, "mean_absolute_difference_in_changes_between_members_as_percent_of_their_mean_size": 164.2}, "r²SCAN-D4 against ωB97M-V": {"on_each_member's_sign": {"agree": 3, "disagree": 0}, "on_each_pair's_order": {"agree": 1, "disagree": 0, "too_close_to_tell": 2}, "mean_difference": 3.27, "mean_absolute_difference_as_percent_of_the_mean_size": 9.2, "mean_absolute_difference_in_changes_between_members_as_percent_of_their_mean_size": 313.4}, "ωB97M(2) against ωB97M-V": {"on_each_member's_sign": {"agree": 3, "disagree": 0}, "on_each_pair's_order": {"agree": 1, "disagree": 0, "too_close_to_tell": 2}, "mean_difference": 5.33, "mean_absolute_difference_as_percent_of_the_mean_size": 5.6, "mean_absolute_difference_in_changes_between_members_as_percent_of_their_mean_size": 153.7}, "CCSD(T) against ωB97M-V": {"on_each_member's_sign": {"agree": 3, "disagree": 0}, "on_each_pair's_order": {"agree": 1, "disagree": 0, "too_close_to_tell": 2}, "mean_difference": 1.67, "mean_absolute_difference_as_percent_of_the_mean_size": 2.6, "mean_absolute_difference_in_changes_between_members_as_percent_of_their_mean_size": 89.6}}}]}